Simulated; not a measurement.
{"formula": "KPtAgH6", "space_group": "P312", "property": "electric field gradients and quadrupole couplings", "method": {"name": "r²SCAN", "program": "dft", "known_error": "In our tests on 74 crystals, 83 quadrupole couplings of various elements lay typically 10% from the measured ones, and within 25% four times in five, though small ones can be far off."}, "notes": ["The gradients are for atoms at rest. Vzz is the tensor's principal value of largest size. A coupling is the size of eQVzz/h, for the isotope's tabulated quadrupole moment Q (Stone, IAEA, INDC(NDS)-0833, 2021).", "Spin–orbit coupling is left out, which can move the gradients at and beside Pt. In our tests it moved some heavy elements' by next to nothing, and Bi's in Bi₂Se₃ by over half.", "Our tests had no ²H.", "The remaining notes are on the crystal's structure and ground state.", "The gap in r²SCAN is typically 20 to 30% too narrow, by our tests."], "structure": {"cell": {"a": 5.047, "c": 5.409}, "sites": [["K", "1a", 0, 0, 0], ["Pt", "1d", "1/3", "2/3", 0.5], ["Ag", "1f", "2/3", "1/3", 0.5], ["H", "6l", 0.0627, 0.4072, 0.3221]], "relaxed_in": "r²SCAN", "starting_structure": "a calculated one from the Alexandria database"}, "values": {"sites": {"K": {"Vzz_1e21_V_per_m2": -1.06, "asymmetry": 0.0, "Vzz_axis": "along c", "isotope": "39K", "quadrupole_coupling_size_MHz": 1.55, "highest_NQR_line_MHz": 0.776}, "Pt": {"Vzz_1e21_V_per_m2": null}, "Ag": {"Vzz_1e21_V_per_m2": 16.2, "asymmetry": 0.0}, "H": {"Vzz_1e21_V_per_m2": 1.25, "asymmetry": 0.23, "isotope": "2H", "quadrupole_coupling_size_MHz": 0.086, "highest_NQR_line_MHz": 0.07}}}, "ground_state": {"method": "r²SCAN", "program": "dft", "energy_above_hull_meV_per_atom": 49, "magnetic_order": "none"}, "notes_on_the_results": {"notes": ["In 10²¹ V/m², Vzz comes out as −2.96 (asymmetry 0.00) at Pt. That isn't given as a value, since it's what is left of large parts that cancel, on which our codes have disagreed."]}, "run_times": {"this_property": ["r²SCAN single point with electric field gradients (9 atoms, 448 k-points): 20 s on 4 vCPUs (Intel Xeon)."]}}